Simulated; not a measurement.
{"formula": "ScTaPt2", "space_group": "Amm2", "property": "electric field gradients and quadrupole couplings", "method": {"name": "r²SCAN", "program": "dft", "known_error": "These runs use's own PAW data, which differ from the ground state's."}, "notes": ["The gradients are for atoms at rest. Vzz is the tensor's principal value of largest size. A coupling is the size of eQVzz/h, for the isotope's tabulated quadrupole moment Q (Stone, IAEA, INDC(NDS)-0833, 2021). A site's number counts its element's sites in the structure's order.", "Spin–orbit coupling is left out, which can move the gradients at and beside Ta and Pt. In our tests it moved some heavy elements' by next to nothing, and Bi's in Bi₂Se₃ by over half."], "caution": "Some of these results are doubtful; see the notes after them.", "values": {"sites": {"Sc": {"Vzz_1e21_V_per_m2": 4.01, "asymmetry": 0.41, "isotope": "45Sc", "quadrupole_coupling_size_MHz": 21.3, "highest_NQR_line_MHz": 4.49}, "Ta": {"Vzz_1e21_V_per_m2": -1.96, "asymmetry": 0.84, "isotope": "181Ta", "quadrupole_coupling_size_MHz": 150, "highest_NQR_line_MHz": 29.7}, "Pt1": {"Vzz_1e21_V_per_m2": -15.1, "asymmetry": 0.3, "Vzz_axis": "along a"}, "Pt2": {"Vzz_1e21_V_per_m2": -22.0, "asymmetry": 0.24, "Vzz_axis": "along c (towards a neighbouring Ta)"}}}, "structure": {"cell": {"a": 4.545, "b": 2.936, "c": 10.293}, "sites": [["Sc", "2a", 0, 0, 0], ["Ta", "2b", 0.5, 0, 0.2941], ["Pt", "2a", 0, 0, 0.7359], ["Pt", "2b", 0.5, 0, 0.5537]], "relaxed_in": "r²SCAN", "starting_structure": "a calculated one from the Alexandria database"}, "ground_state": {"method": "r²SCAN", "program": "dft", "energy_above_hull_meV_per_atom": 64, "magnetic_order": "none"}, "notes_on_the_results": {"notes": ["By Löwdin's projections in the DFT code, Pt1's d orbitals hold 8.88 electrons, and dxy + dx²−y² − (dxz + dyz)/2 − dz² is +0.09, with z along the axis of Vzz; Pt2's d orbitals hold 8.90 electrons, and dxy + dx²−y² − (dxz + dyz)/2 − dz² is +0.05, with z along the axis of Vzz. These counts move charge from anions to cations, so they compare only between sites with like neighbours, and to about 0.03 electron. A positive imbalance makes Vzz more positive, but uneven p orbitals, which aren't counted, often outweigh it.", "The gradient at Pt1 and Pt2 is what is left of large parts that cancel.", "At Sc and Ta, a coarser mesh of k-points may change the gradient by up to a quarter, or by 0.04 × 10²¹ V/m² where it is small.", "We haven't compared a gradient at Pt1 and Pt2 with measurement, so the known error doesn't cover it.", "Where the asymmetry is near 1, Vzz's sign and axis say little.", "The remaining notes are on the crystal's structure and ground state.", "The crystal's relaxation began in space group Pm with 4 atoms in the primitive cell, and ended within 0.03 Å of the higher symmetry of space group Amm2."]}, "run_times": {"this_property": ["r²SCAN single point with electric field gradients (4 atoms, 15,048 k-points): 1.9 min on 16 vCPUs (Intel Xeon).", "r²SCAN single point with electric field gradients on a coarser k-mesh as a check (4 atoms, 5,760 k-points): 5.3 min on 4 vCPUs (Intel Xeon).", "r²SCAN single point (4 atoms, 3,072 k-points): 13 s on 16 vCPUs (AMD EPYC).", "Together these used 55 vCPU-minutes."]}}